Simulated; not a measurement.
{"formula": "Nb4FeNi", "space_group": "P4/mcc", "property": "magnetocrystalline anisotropy and orbital moments", "method": {"name": "r²SCAN with spin–orbit coupling, in the projected form, by second variation, summed by tetrahedra", "program": "dft", "known_error": "On 20 ferromagnetic metals in our tests, given their measured structures and orders, it had the measured easy direction for 16 and the anisotropy constant within a factor of two for 10, but another order can reverse its sign. r²SCAN has no unique form for spins that can tilt. On 60 random magnets with small cells, in the DFT code but with smearing, older PAW data and coarser k-meshes, the spin–orbit part in its multicollinear form, which we trust less, differed from the projected form's by a median of 21%, and had the other sign for 6. In the projected form, second variation came within 10% of self-consistent runs for 56 of the 58 of those that had both."}, "notes": ["The anisotropy is for 0 K, and includes the dipolar energy. We haven't tested the orbital moments against measurements.", "The remaining notes are on the crystal's structure and ground state.", "r²SCAN puts the magnetic metals Cr, Fe and Co too low in energy beside many of their compounds, so one that has been made can seem unstable, most of all where that element is among its competing phases.", "r²SCAN can give a metal moments that are too large, or that the real one lacks, and can choose the wrong order."], "structure": {"cell": {"a": 6.198, "c": 4.914}, "sites": [["Nb", "8m", 0.1591, 0.3409, 0], ["Fe", "2a", 0, 0, 0.25], ["Ni", "2c", 0.5, 0.5, 0.25]], "relaxed_in": "r²SCAN", "starting_structure": "a calculated one from the Alexandria database"}, "values": {"anisotropy_constant_MJ_per_m3": -1.25, "anisotropy_energy_meV_per_magnetic_atom": -0.74, "easy_plane_at_right_angles_to": "c", "direction_is_clear_of_the_k_point_error": true, "spin_magnetisation_T": 0.11, "orbital_moments_μB": {"spins along c": {"Nb": -0.006, "Fe": 0.045, "Ni": 0.012}, "spins along a": {"Nb": -0.003, "Fe": 0.039, "Ni": 0.01}}}, "ground_state": {"method": "r²SCAN", "program": "dft", "energy_above_hull_meV_per_atom": 34, "magnetic_order": "ferromagnetic"}, "notes_on_the_results": {"notes": ["Spin–orbit coupling is added to the collinear state by second variation. In r²SCAN the spin moments within atomic spheres are Nb −0.11, Fe 1.79, Ni −0.13 μB.", "The spins lie in the plane at right angles to c. Along c they cost 0.74 meV per magnetic atom more, so K = −1.25 MJ/m³, to within about 0.12 from the k-points and how they are summed.", "In meV per magnetic atom, the energy along a less that along c is made of −0.63 from spin–orbit coupling in second variation with smearing, −0.14 from removing the smearing and +0.03 from the dipolar fields between the atoms (without a sample's shape). Half the change in each element's spin–orbit energy is Nb −0.32, Fe −0.37, Ni +0.07. That splits what two elements cause together equally between them, and would add up to the first part if second order were exact.", "Orbital moments are means over a site's atoms, projected on orthogonalised (Löwdin) atomic orbitals, in second variation, and positive where parallel to the atom's spin.", "The anisotropy field 2|K|/M would be 27.9 T, but no field, magnetic hardness or energy product is given as a value where μ₀M is under 0.2 T.", "The dipolar part is summed over the spin density of the run without spin–orbit coupling. It leaves out each atom's field on itself, taking an atom to be all the points that lie nearest to it.", "In its projected form, r²SCAN sees the spin density only along the direction that is being tested, so a tilt of the spins away from that direction has no exchange field.", "The finest k-mesh has 6,750 points. The directions' energies are summed on it by tetrahedra, which have no smearing but converge more slowly with the k-mesh. The density, the spin and orbital moments and the elements' shares have a Gaussian smearing of 0.1 eV. The PAW data and the cutoff, of 561 eV, are the defaults of the DFT code."]}, "run_times": {"this_property": ["r²SCAN single point (12 atoms, 250 k-points, spin-polarised): 34 s on 4 vCPUs (Intel Xeon).", "NumPy and SciPy, dipolar sum over the spin density: 8 s on 4 vCPUs (Intel Xeon).", "r²SCAN single point with force-theorem magnetic anisotropy, continued from the converged state, 2 runs (12 atoms, 250 k-points, spin-polarised): 5.4 min (2,000-point k-mesh for the non-self-consistent bands) and 12 min (6,750-point k-mesh for the non-self-consistent bands) on 4 vCPUs (Intel Xeon).", "Together these used 70 vCPU-minutes."]}}